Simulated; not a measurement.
{"formula": "YBiO4", "space_group": "P2_1/c", "property": "refractive index and optical absorption", "method": {"name": "r²SCAN by independent particles, moved to HSE06's gap, without excitons, local fields, phonons or spin–orbit coupling", "program": "dft", "known_error": "In our tests on 54 crystals with direct gaps over 1.2 eV, it missed the refractive index measured below the gap by 3% on average, while Abbe numbers were about a quarter too high, and absorption near the edge was often only half the measured."}, "notes": ["If p, d or f levels of Bi form a band edge, spin–orbit coupling mixes them, which can brighten a weak or forbidden transition, though not one that parity forbids, and can shrink the spread between polarisations.", "The onsets share the error of HSE06's gap. In our tests on 150 semiconductors to which it gave 1 to 4 eV, HSE06 missed the measured gap by 0.3 eV on average, and was up to about 1 eV too narrow in ionic ones.", "The remaining notes are on the crystal's structure and ground state.", "The gap in r²SCAN is typically 20 to 30% too narrow, by our tests."], "structure": {"cell": {"a": 7.716, "b": 5.446, "c": 7.712, "beta": 96.36}, "sites": [["Y", "4e", 0.1343, 0.2315, 0.3858], ["Bi", "4e", 0.3389, 0.7275, 0.1795], ["O", "4e", 0.1085, 0.5074, 0.1663], ["O", "4e", 0.1623, 0.0037, 0.112], ["O", "4e", 0.3296, 0.5941, 0.9249], ["O", "4e", 0.419, 0.0986, 0.8215]], "relaxed_in": "r²SCAN", "starting_structure": "a calculated one from the Alexandria database"}, "values": {"refractive_index_at_long_wavelengths": 2.22, "electronic_permittivity": 4.95, "refractive_index_at_589_nm": 2.38, "refractive_index_at_589_nm_by_polarisation": {"at 39° from c": 2.34, "along b": 2.35, "at 46° from a": 2.45}, "birefringence_at_long_wavelengths": 0.092, "birefringence_at_589_nm": 0.114, "abbe_number": null, "onset_of_direct_absorption_at_1_per_μm_eV": 2.46, "onset_above_band_gap_eV": 0.2, "onset_of_direct_absorption_at_10_per_μm_eV": 2.96, "direct_absorption_at_589_nm_per_μm": 0, "efficiency_of_an_ideal_solar_cell_0.5_μm_thick_by_direct_absorption_percent": 12.5}, "ground_state": {"method": "r²SCAN", "program": "dft", "energy_above_hull_meV_per_atom": 0, "magnetic_order": "none"}, "notes_on_the_results": {"notes": ["Every transition is moved up by 0.89 eV, which makes the least direct gap 2.33 eV, as in HSE06. The band gap in HSE06 is 2.26 eV, and without phonons nothing is absorbed between the two.", "The transition across r²SCAN's least direct gap, at Γ, is weak: its Kane energy 2|p|²/m is 0.24 eV, as a mean over polarisations. The first transition at that point whose mean Kane energy is 1 eV or more lies 0.38 eV higher.", "Some polarisation reaches 1 per μm at 2.36 eV, and at 2.66 eV all of them do, a spread of 0.29 eV. The first polarisation lies along b and the last perpendicular to the bc plane, 90° apart.", "Up to 9 eV, the mean ε₂, smoothed, has a peak of 4.4 at 4.1 eV.", "The mean index rises by 0.2014 from 656 to 486 nm, for an Abbe number of 6.9, which doesn't count, since the crystal absorbs at or near those wavelengths.", "Sunlight (AM1.5G) offers 9.5 mA/cm² above the band gap of 2.26 eV, of which a film 500 nm thick on a mirror, with no reflection at its front, absorbs 6.9 by direct transitions. With only the radiative loss of a perfect absorber with that gap, a film's efficiency would be 12.5%."]}, "run_times": {"this_property": ["HSE06 single point with band energies (24 atoms, 54 k-points, bands at 7 k-points): 69 s on 16 vCPUs (AMD EPYC).", "r²SCAN single point with independent-particle optics, 2 runs (24 atoms, 54 k-points): 29 s (1 k-point for the optics, 51 empty bands) and 11 min (90 empty bands) on 4 vCPUs (AMD EPYC).", "Together these used 65 vCPU-minutes."]}}